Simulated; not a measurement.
{"material": "amorphous SiO₂/largely crystalline HfO₂ with an oxide layer of Mo, at 10.9×10¹⁴ cations/cm²", "family": "thinner and thicker dipole layers between amorphous silica and largely crystalline hafnia", "design": {"dopant": "Mo", "codopant": null, "share": 50, "cations": 12}, "added_cations_1e14_per_cm2": {"Mo": 10.88}, "method": "Learned potentials made this structure. NEP89 quenched the two films, and PET-MAD relaxed them, and then, with every mass set to 25 u, melted the middle of the stack at 5000 K, held it at 3200 K for 4.5 ps, cooled it to 1400 K in 9 ps and then to 100 K, and relaxed it. r²SCAN at 500 eV (PAW, Γ point, dipole correction) then relaxed it for up to 12 steps, towards 0.12 eV/Å. Atoms tagged 0 stayed where the potentials put them, and those tagged 2 moved as one body. The undoped stacks' and crystalline oxides' values were calculated beforehand in the DFT code, with the same PAW files. A threshold shift is the vacuum step of a blank, which is the same stack with a layer of HfO₂, less this stack's. The blank's layer has as many cations as this one. What HSE06 adds to the blank is taken from a blank with eight. No cell was tested for whether bonds still join the silica to the hafnia.", "check_against_measurements": "At this dose the method failed its check. With La, Al and Y, mean shifts from the blank were 0.37 V off, where predicting no shift gives 0.29, though the three came out in the measured order. From the stack with no layer, which wasn't the check's zero, they were 0.20 V off. The measured values were interpolated or scaled from other doses, and the other elements and quantities are unchecked at this one. No measured shift was compared for Mo.", "limits": "There is no silicon channel, gate metal or fixed charge, and the layer was put at the interface by hand. The potentials have no explicit long-range electrostatics. PET-MAD's energies favour large dipoles more than r²SCAN's do, so it probably exaggerates differences between layers. The slab's free faces can set its gap. The melt's height is fixed by an assumed volume for each oxide, which the added thickness mostly repeats.", "note": "This is one small glass. Its step scatters from glass to glass by 0.6 to 1.2 V, depending on the layer, so only the mean of many is a prediction. A state's shares are as the DFT code divides it among the atoms, and another division would give other shares.", "zero_of_the_shifts": "The blank only adds HfO₂ to HfO₂, which should shift nothing, yet its vacuum step lies 0.41 ± 0.05 V from that of the stack with no layer, for an unknown cause. So the zero of these shifts is unsure by about that much, and those from the blank were mostly more negative than the measured ones.", "threshold_shift_of_all_cells_V": {"mean": -0.455, "standard_error": 0.092, "cells": 126, "mean_from_the_stack_with_no_layer": -0.041}, "r2SCAN": {"vacuum_step_hafnia_less_silica_eV": -1.321, "slab_gap_eV": 2.405, "highest_filled_state_shares": {"O": 0.96, "Si": 0.0, "Hf": 0.03, "Mo": 0.01}, "lowest_empty_state_shares": {"O": 0.38, "Si": 0.0, "Hf": 0.05, "Mo": 0.58}, "threshold_shift_V": -0.036, "largest_force_left_eV_per_angstrom": 1.365, "dopants": {"Mo": {"effective_coordination_number": 4.0, "oxygen_bond_angstrom": 1.799, "share_of_its_oxygens_on_Si": 0.15, "share_of_its_oxygens_on_Hf": 0.5}}, "Si_O_Si_bridges": 44, "oxygens_on_one_Si": 8, "O_O_bonds": 0}, "structure_from_the_learned_potentials": {"cell_angstrom": [10.5, 10.5, 33.0], "elements": "O Si O Si O O O Si Si Si Si O O O O O O O Si O O O O O O O O Si Si O O O Si Si Si Si O O O O O Si O Si Si O O Si O O O Si Si Si O O Si O O O O O O O O O O Si Si O O Si O O O O Hf O Hf O Hf O O O O O O O Hf O O O O Hf O Hf Hf Hf Hf Hf O O O O O O O O Hf Hf O O O O O O O O Hf Hf O O Hf O Hf O O Hf O Hf O Hf O O Hf O Hf O Hf Hf O Hf O O Mo O O O O Mo Mo Mo O Mo Mo O O Mo O O O O Mo O O Mo O O O O O O O O O O O O Mo O O Mo Mo O O O O O O O O O", "tags": "111000110111011110001100110111010010110011110001111000000001000001000001122112111111121221121221221122221211112111222112122222222112112122121122111111111111111111111111111111111111111111111111", "positions_angstrom": [[8.629, 6.08, 11.958], [0.226, 0.731, 15.804], [5.937, 2.461, 9.602], [8.991, 2.382, 6.397], [5.299, 9.043, 7.296], [9.316, 6.219, 5.311], [8.951, 9.608, 13.476], [9.004, 2.044, 11.608], [4.609, 7.704, 7.879], [1.92, 5.968, 10.894], [4.823, 2.245, 10.791], [1.844, 10.147, 10.166], [9.418, 9.768, 7.659], [5.537, 1.26, 11.914], [7.251, 5.245, 9.938], [3.36, 6.248, 11.562], [4.434, 5.159, 9.492], [3.86, 3.095, 8.184], [1.38, 1.75, 6.756], [6.755, 5.609, 5.304], [8.234, 8.29, 16.041], [4.599, 7.691, 9.505], [10.026, 8.776, 5.31], [5.055, 3.831, 6.045], [6.931, 4.433, 12.676], [8.331, 1.578, 10.216], [8.08, 2.36, 7.751], [4.604, 6.413, 10.531], [9.791, 5.153, 11.269], [1.637, 7.443, 10.249], [10.437, 7.407, 7.509], [9.553, 3.563, 11.484], [5.292, 5.45, 5.977], [2.692, 6.386, 6.328], [2.63, 0.824, 9.433], [8.342, 5.941, 8.937], [5.87, 6.588, 11.534], [9.754, 5.553, 9.683], [0.071, 2.704, 6.67], [8.96, 0.892, 5.693], [1.993, 4.681, 9.859], [10.385, 10.242, 12.988], [0.71, 5.596, 11.885], [1.021, 8.871, 10.681], [9.948, 10.167, 6.16], [8.339, 5.241, 7.496], [8.464, 3.611, 5.478], [7.27, 1.704, 9.011], [0.964, 10.084, 16.741], [0.758, 9.09, 12.263], [3.279, 1.881, 10.479], [4.161, 2.634, 6.662], [5.199, 0.071, 7.811], [8.218, 5.172, 5.877], [0.951, 0.298, 6.158], [2.693, 2.35, 5.991], [10.4, 7.28, 5.878], [2.547, 5.174, 7.421], [3.906, 0.121, 8.79], [10.092, 8.864, 9.944], [8.208, 7.57, 8.778], [5.4, 6.366, 7.344], [3.919, 6.022, 5.294], [6.625, 0.3, 8.519], [1.715, 1.569, 8.32], [10.158, 0.977, 11.96], [4.995, 1.237, 6.685], [9.597, 8.398, 8.508], [3.162, 4.442, 8.749], [3.12, 7.67, 7.222], [1.366, 6.71, 5.476], [7.128, 5.596, 11.554], [2.748, 0.596, 23.006], [1.879, 9.828, 27.702], [1.88, 6.33, 27.706], [4.345, 5.64, 18.644], [2.141, 6.351, 18.726], [1.877, 2.828, 27.702], [1.456, 3.066, 17.774], [0.279, 9.91, 24.034], [1.422, 9.896, 22.165], [1.805, 4.427, 21.952], [10.341, 0.816, 18.86], [7.173, 4.587, 22.899], [7.707, 8.614, 21.889], [4.284, 4.581, 25.693], [8.215, 10.12, 23.624], [9.534, 4.586, 25.691], [3.03, 8.079, 27.278], [9.745, 3.842, 21.609], [8.115, 3.435, 19.715], [9.537, 8.078, 25.693], [8.399, 6.602, 23.478], [3.026, 1.079, 27.275], [6.805, 1.081, 25.889], [1.691, 6.5, 22.446], [0.444, 9.828, 26.173], [5.695, 6.33, 26.177], [9.311, 8.332, 23.495], [9.461, 2.08, 20.403], [9.53, 1.085, 25.69], [1.559, 4.581, 25.888], [9.57, 9.832, 27.641], [9.568, 2.833, 27.642], [5.249, 5.465, 21.411], [9.572, 6.33, 27.648], [10.335, 2.941, 24.065], [1.267, 8.035, 17.995], [4.324, 7.939, 23.627], [9.242, 4.632, 23.4], [6.809, 4.582, 25.887], [7.978, 0.402, 20.222], [3.476, 3.625, 16.985], [5.101, 7.988, 21.739], [4.28, 1.08, 25.692], [7.131, 6.33, 27.705], [4.321, 9.831, 27.65], [1.621, 5.218, 14.372], [4.519, 1.109, 23.526], [8.276, 1.081, 27.274], [1.872, 1.956, 20.805], [4.321, 6.328, 27.646], [8.28, 8.079, 27.276], [1.564, 8.08, 25.886], [3.026, 4.578, 27.276], [7.128, 2.832, 27.703], [6.811, 8.079, 25.888], [5.691, 2.831, 26.176], [7.13, 9.829, 27.703], [9.624, 1.147, 23.612], [7.911, 1.976, 12.832], [5.692, 9.829, 26.177], [0.304, 6.047, 23.894], [5.236, 9.773, 24.074], [0.441, 2.831, 26.173], [8.127, 1.701, 22.324], [8.278, 4.581, 27.276], [1.555, 1.08, 25.886], [6.96, 6.556, 22.014], [0.443, 6.331, 26.177], [0.197, 8.104, 22.113], [5.091, 4.578, 23.309], [4.286, 8.086, 25.695], [4.318, 2.83, 27.645], [6.186, 2.744, 12.95], [6.417, 4.232, 17.494], [1.219, 5.091, 17.205], [0.699, 7.782, 15.288], [6.416, 7.141, 19.711], [2.784, 3.37, 20.955], [7.379, 10.485, 21.808], [0.418, 9.585, 18.802], [7.975, 3.378, 15.424], [4.778, 3.924, 18.129], [4.746, 7.067, 20.124], [9.101, 0.546, 15.968], [3.683, 9.688, 16.916], [7.816, 4.866, 16.202], [10.382, 0.701, 21.789], [0.662, 2.217, 16.187], [2.724, 6.59, 20.664], [4.848, 3.541, 11.774], [8.082, 9.714, 15.142], [5.716, 0.503, 21.884], [5.294, 1.73, 17.408], [0.791, 5.994, 15.593], [3.381, 6.017, 23.435], [5.496, 2.635, 14.464], [4.77, 10.478, 19.502], [4.628, 3.068, 19.674], [4.073, 3.013, 22.262], [5.558, 2.762, 24.14], [8.689, 5.437, 17.981], [2.849, 6.925, 16.408], [6.797, 5.842, 15.29], [0.639, 0.343, 14.287], [3.842, 7.998, 18.976], [2.534, 8.352, 22.932], [9.246, 4.937, 19.604], [9.574, 5.519, 15.484], [1.607, 9.623, 20.159], [2.382, 8.617, 16.044], [4.16, 0.582, 18.047], [2.916, 8.947, 14.499], [0.348, 5.869, 19.666], [5.769, 6.5, 23.977], [8.445, 6.012, 20.784], [6.45, 10.123, 15.042], [2.428, 4.217, 19.325], [9.546, 8.788, 19.322], [10.458, 3.336, 19.062], [2.587, 1.438, 18.29]]}, "structure_after_r2SCAN": {"cell_angstrom": [10.5, 10.5, 33.0], "elements": "O Si O Si O O O Si Si Si Si O O O O O O O Si O O O O O O O O Si Si O O O Si Si Si Si O O O O O Si O Si Si O O Si O O O Si Si Si O O Si O O O O O O O O O O Si Si O O Si O O O O Hf O Hf O Hf O O O O O O O Hf O O O O Hf O Hf Hf Hf Hf Hf O O O O O O O O Hf Hf O O O O O O O O Hf Hf O O Hf O Hf O O Hf O Hf O Hf O O Hf O Hf O Hf Hf O Hf O O Mo O O O O Mo Mo Mo O Mo Mo O O Mo O O O O Mo O O Mo O O O O O O O O O O O O Mo O O Mo Mo O O O O O O O O O", "tags": "111000110111011110001100110111010010110011110001111000000001000001000001122112111111121221121221221122221211112111222112122222222112112122121122111111111111111111111111111111111111111111111111", "positions_angstrom": [[8.643, 6.038, 11.968], [1.349, 0.754, 15.738], [5.983, 2.452, 9.626], [8.991, 2.382, 6.397], [5.299, 9.043, 7.296], [9.316, 6.219, 5.311], [9.368, 9.806, 13.909], [9.068, 2.014, 11.583], [4.609, 7.704, 7.879], [1.933, 5.952, 10.903], [4.847, 2.222, 10.804], [1.84, 10.145, 10.152], [9.418, 9.768, 7.659], [5.562, 1.214, 11.898], [7.268, 5.222, 9.938], [3.374, 6.239, 11.557], [4.44, 5.16, 9.484], [3.86, 3.095, 8.184], [1.38, 1.75, 6.756], [6.755, 5.609, 5.304], [9.47, 8.216, 16.406], [4.594, 7.695, 9.503], [10.026, 8.776, 5.31], [5.055, 3.831, 6.045], [6.919, 4.406, 12.656], [8.409, 1.509, 10.194], [8.08, 2.36, 7.751], [4.606, 6.414, 10.524], [9.814, 5.137, 11.263], [1.637, 7.423, 10.256], [10.437, 7.407, 7.509], [9.587, 3.54, 11.435], [5.292, 5.45, 5.977], [2.692, 6.386, 6.328], [2.632, 0.824, 9.43], [8.342, 5.941, 8.937], [5.89, 6.577, 11.503], [9.763, 5.576, 9.686], [0.071, 2.704, 6.67], [8.96, 0.892, 5.693], [2.001, 4.665, 9.868], [10.693, 10.344, 13.061], [0.732, 5.567, 11.91], [1.036, 8.859, 10.672], [9.948, 10.167, 6.16], [8.339, 5.241, 7.496], [8.464, 3.611, 5.478], [7.304, 1.684, 9.02], [2.249, 10.09, 16.477], [0.816, 9.087, 12.255], [3.299, 1.87, 10.477], [4.161, 2.634, 6.662], [5.199, 0.071, 7.811], [8.218, 5.172, 5.877], [0.951, 0.298, 6.158], [2.693, 2.35, 5.991], [10.4, 7.28, 5.878], [2.547, 5.174, 7.421], [3.906, 0.121, 8.79], [10.104, 8.851, 9.944], [8.208, 7.57, 8.778], [5.4, 6.366, 7.344], [3.919, 6.022, 5.294], [6.625, 0.3, 8.519], [1.715, 1.569, 8.32], [10.265, 1.012, 12.018], [4.995, 1.237, 6.685], [9.597, 8.398, 8.508], [3.162, 4.442, 8.749], [3.12, 7.67, 7.222], [1.366, 6.71, 5.476], [7.141, 5.575, 11.552], [4.322, 0.767, 22.795], [3.442, 9.999, 27.44], [3.444, 6.502, 27.444], [5.727, 5.797, 18.436], [3.586, 6.403, 18.426], [3.441, 2.999, 27.441], [2.848, 2.908, 17.666], [1.819, 10.084, 23.777], [2.984, 10.087, 21.965], [3.314, 4.57, 21.646], [12.079, 1.108, 18.618], [8.702, 4.772, 22.612], [9.239, 8.78, 21.575], [5.848, 4.752, 25.431], [9.745, 10.26, 23.337], [11.097, 4.757, 25.43], [4.593, 8.25, 27.016], [11.198, 4.065, 21.365], [9.558, 3.552, 19.456], [11.101, 8.249, 25.431], [9.942, 6.769, 23.121], [4.59, 1.25, 27.013], [8.368, 1.252, 25.627], [3.254, 6.665, 22.194], [2.007, 10.0, 25.911], [7.258, 6.501, 25.915], [10.861, 8.485, 23.221], [10.934, 2.273, 20.21], [11.094, 1.256, 25.428], [3.122, 4.752, 25.626], [11.134, 10.004, 27.379], [11.132, 3.004, 27.38], [6.76, 5.628, 21.127], [11.135, 6.501, 27.386], [11.86, 3.102, 23.799], [2.796, 8.216, 17.854], [5.885, 8.113, 23.358], [10.782, 4.816, 23.144], [8.372, 4.753, 25.625], [9.559, 0.566, 19.959], [4.779, 3.702, 16.786], [6.618, 8.125, 21.458], [5.844, 1.251, 25.43], [8.695, 6.501, 27.444], [5.885, 10.002, 27.388], [2.916, 5.246, 14.106], [6.111, 1.268, 23.262], [9.839, 1.252, 27.012], [3.49, 2.037, 20.538], [5.885, 6.499, 27.384], [9.844, 8.25, 27.015], [3.127, 8.251, 25.625], [4.59, 4.749, 27.015], [8.691, 3.003, 27.442], [8.375, 8.25, 25.626], [7.254, 3.002, 25.914], [8.693, 10.0, 27.441], [11.134, 1.314, 23.361], [7.965, 1.958, 12.783], [7.255, 10.0, 25.916], [1.844, 6.234, 23.634], [6.811, 9.936, 23.81], [2.005, 3.002, 25.912], [9.638, 1.86, 22.08], [9.842, 4.752, 27.014], [3.119, 1.251, 25.624], [8.464, 6.723, 21.686], [2.007, 6.502, 25.915], [1.744, 8.283, 21.852], [6.658, 4.747, 23.045], [5.85, 8.257, 25.434], [5.881, 3.001, 27.383], [6.247, 2.69, 12.93], [7.7, 4.436, 17.362], [2.541, 4.991, 16.926], [1.774, 7.452, 15.482], [7.864, 7.376, 19.337], [4.338, 3.481, 20.727], [8.906, 10.631, 21.528], [2.016, 9.798, 18.61], [8.782, 3.164, 15.24], [6.058, 4.016, 17.954], [6.225, 7.242, 19.804], [10.317, 0.522, 16.354], [4.964, 9.743, 16.376], [9.013, 4.721, 15.903], [11.96, 0.926, 21.558], [1.934, 2.217, 16.05], [4.13, 6.75, 20.339], [4.86, 3.5, 11.793], [9.076, 9.747, 15.781], [7.229, 0.634, 21.56], [6.691, 2.067, 17.063], [1.89, 5.698, 15.351], [4.934, 6.179, 23.15], [5.696, 2.525, 14.498], [6.54, 10.484, 18.862], [6.1, 3.186, 19.527], [5.574, 3.176, 22.074], [7.146, 2.924, 23.873], [10.118, 5.407, 17.54], [4.329, 6.972, 16.341], [8.066, 5.802, 15.02], [1.262, 0.426, 14.145], [5.316, 8.21, 18.708], [4.085, 8.519, 22.681], [10.649, 5.062, 19.215], [10.763, 5.004, 14.968], [3.2, 9.8, 19.957], [3.623, 8.534, 15.883], [5.799, 0.594, 17.48], [3.704, 8.725, 14.208], [1.737, 5.996, 19.252], [7.316, 6.668, 23.718], [9.822, 6.172, 20.336], [7.448, 10.113, 16.264], [3.933, 4.254, 19.024], [11.108, 9.089, 19.149], [11.923, 3.505, 18.918], [4.207, 1.331, 17.973]]}, "run_times": ["melt and quench of 2 cells with the learned potential PET-MAD, 64 runs (192 atoms): 2,609 to 7,186 s each on 4 vCPUs (AMD EPYC, Intel Xeon).", "r²SCAN relaxation, 127 runs (192 atoms): 134 to 1,825 s each on 16 vCPUs (AMD EPYC, Intel Xeon).", "HSE06 single point, 4 runs (192 atoms): 673 to 874 s each on 16 vCPUs (AMD EPYC)."]}